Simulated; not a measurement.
{"formula": "K3Ag2MnCl9", "space_group": "P-3m1", "property": "band gap", "method": {"name": "HSE06, without phonons or spin–orbit coupling", "program": "dft", "known_error": "In our tests HSE06 left no gap in two magnets that are measured to have one of about 1 eV or more."}, "notes": ["The calculation keeps the crystal's symmetry, so it could miss a gap that needs orbitals or charges to order, or atoms to pair.", "The remaining notes are on the crystal's structure and ground state.", "r²SCAN+U+rVV10 can choose the wrong magnetic order, or give one to a crystal that really has none."], "caution": "The crystal's structure or ground state is in some doubt; see the notes after the results.", "structure": {"cell": {"a": 7.074, "c": 8.7}, "sites": [["K", "1a", 0, 0, 0], ["K", "2d", "1/3", "2/3", 0.3258], ["Ag", "2d", "1/3", "2/3", 0.8312], ["Mn", "1b", 0, 0, 0.5], ["Cl", "3e", 0.5, 0, 0], ["Cl", "6i", 0.1622, 0.8378, 0.6605]], "relaxed_in": "r²SCAN+U+rVV10 (U = 1.7 eV on Mn)", "starting_structure": "a calculated one from the Alexandria database"}, "values": {"band_gap_eV": 0.0, "sizes_of_the_largest_moments_within_atomic_spheres_μB": {"Mn": 4.21}}, "ground_state": {"method": "r²SCAN+U+rVV10", "program": "dft", "energy_above_hull_meV_per_atom": 20, "band_gap_eV": 0.0, "magnetic_order": "antiferromagnetic"}, "notes_on_the_results": {"notes": ["The remaining notes are on the crystal's structure and ground state.", "The ground state's Fermi level lies about 0.6 eV below a gap of about 2.9 eV, with 4 holes between them for every 30 atoms.", "The crystal comes out as a metal with its U, which suits insulators: a U favours moments, and an order of charges or orbitals that would open a gap can be missed."]}, "run_times": {"this_property": ["HSE06 single point with band energies, 2 runs (30 atoms, 9 k-points, bands at 9 k-points, spin-polarised): 64 to 74 s each on 32 vCPUs (AMD EPYC).", "PBEsol+U single point, 2 runs (30 atoms, 4 k-points, spin-polarised): 6 to 7 s each on 4 vCPUs (AMD EPYC).", "PBEsol+U search for the lowest filling of the orbitals (30 atoms, 4 k-points, spin-polarised, light settings): 2.6 min on 4 vCPUs (Intel Xeon).", "Together these used 85 vCPU-minutes."]}}